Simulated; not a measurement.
{"material": "amorphous SiO₂/largely crystalline HfO₂ with an oxide layer of 75% Ta and 25% Ba", "family": "dipole layers between amorphous silica and largely crystalline hafnia", "design": {"dopant": "Ta", "codopant": "Ba", "share": 25}, "added_cations_1e14_per_cm2": {"Ba": 1.81, "Ta": 5.44}, "method": "Learned potentials made this structure. NEP89 quenched the two films, and PET-MAD relaxed them, and then, with every mass set to 25 u, melted the middle of the stack at 5000 K, held it at 3200 K for 4.5 ps, cooled it to 1400 K in 9 ps and then to 100 K, and relaxed it. r²SCAN at 500 eV (PAW, Γ point, dipole correction) then relaxed it for up to 12 steps, towards 0.12 eV/Å. Atoms tagged 0 stayed where the potentials put them, and those tagged 2 moved as one body. The undoped stacks' and crystalline oxides' values were calculated beforehand in the DFT code, with the same PAW files. A threshold shift is the vacuum step of a blank, which is the same stack with a layer of HfO₂, less this stack's.", "check_against_measurements": "This method missed its check: for six elements, differences between mean shifts were 0.32 V off, where 0.25 was allowed and predicting no change gives 0.44. That supports a large change's direction, and not its size. The other quantities are unchecked. No measured shift was compared for Ba.", "limits": "There is no silicon channel, gate metal or fixed charge, and the layer was put at the interface by hand. The potentials have no explicit long-range electrostatics. PET-MAD's energies favour large dipoles more than r²SCAN's do, so it probably exaggerates differences between layers. The slab's free faces can set its gap. The melt's height is fixed by an assumed volume for each oxide, which the added thickness mostly repeats.", "note": "This is one small glass. Its step scatters from glass to glass by 0.6 to 1.2 V, depending on the layer, so only the mean of many is a prediction. A state's shares are as the DFT code divides it among the atoms, and another division would give other shares.", "zero_of_the_shifts": "The blank only adds HfO₂ to HfO₂, which should shift nothing, yet its vacuum step lies 0.26 ± 0.05 V from that of the stack with no layer, for an unknown cause. So the zero of these shifts is unsure by about that much, and those from the blank were mostly more negative than the measured ones.", "threshold_shift_of_all_cells_V": {"mean": -0.51, "standard_error": 0.082, "cells": 127, "mean_from_the_stack_with_no_layer": -0.246}, "r2SCAN": {"vacuum_step_hafnia_less_silica_eV": -0.88, "slab_gap_eV": 4.032, "highest_filled_state_shares": {"Si": 0.0, "O": 0.95, "Hf": 0.04, "Ta": 0.01, "Ba": 0.0}, "lowest_empty_state_shares": {"Si": 0.0, "O": 0.39, "Hf": 0.27, "Ta": 0.33, "Ba": 0.0}, "threshold_shift_V": -0.746, "largest_force_left_eV_per_angstrom": 0.112, "dopants": {"Ba": {"effective_coordination_number": 5.9, "oxygen_bond_angstrom": 2.74, "share_of_its_oxygens_on_Si": 0.77, "share_of_its_oxygens_on_Hf": 0.38}, "Ta": {"effective_coordination_number": 4.93, "oxygen_bond_angstrom": 1.937, "share_of_its_oxygens_on_Si": 0.32, "share_of_its_oxygens_on_Hf": 0.68}}, "Si_O_Si_bridges": 39, "oxygens_on_one_Si": 18, "O_O_bonds": 0}, "structure_from_the_learned_potentials": {"cell_angstrom": [10.5, 10.5, 30.0], "elements": "Si Si O O Si O O Si O Si Si Si O O O O Si Si O O O O Si O O O O O Si O Si O O O O O Si O Si O Si O O O O O O O O O Si O Si Si Si Si O Si O O O O O Si Si O O O O O O Si O O O O O O Hf O O O O O Hf O O Hf O Hf O O Hf O O O Hf Hf O Hf Hf O O Hf O O O O Hf Hf O Hf Hf Hf O O O O Hf O O O O O O O Hf O Hf Hf O O Hf O O O O Hf Hf Hf O Hf O O O O O O O O Ta O Ba Ta Ba O Ta O Ta O Ta Ta O O O O O O O", "tags": "1001111011100101110100101010010110101001110001111110100011100001001110101122122121122222211111211212222112122221212111122211111121222121212111221111111111111111111111111", "positions_angstrom": [[0.965, 2.871, 16.177], [10.06, 7.42, 6.41], [2.42, 7.739, 7.549], [3.797, 7.665, 9.696], [6.612, 7.907, 15.796], [0.541, 3.446, 9.533], [6.098, 6.188, 9.42], [6.4, 3.985, 6.956], [5.295, 10.261, 10.598], [1.543, 2.455, 13.47], [7.618, 2.752, 11.477], [7.18, 6.887, 6.104], [9.618, 8.591, 7.462], [3.114, 2.32, 13.743], [2.889, 2.609, 8.473], [0.836, 9.827, 10.409], [0.131, 3.642, 11.074], [7.26, 5.075, 9.539], [6.654, 5.325, 6.014], [0.067, 5.174, 11.563], [2.307, 5.9, 5.753], [6.117, 7.909, 5.373], [4.679, 6.345, 10.199], [0.992, 3.598, 6.947], [4.1, 4.786, 10.009], [8.722, 7.001, 5.544], [10.237, 7.611, 10.773], [6.251, 1.048, 8.52], [8.091, 9.01, 7.827], [0.646, 3.266, 14.573], [3.432, 8.661, 8.399], [2.759, 0.939, 10.53], [1.132, 0.878, 13.774], [0.709, 1.144, 8.394], [6.909, 3.907, 10.617], [4.889, 4.062, 7.526], [9.403, 6.305, 11.258], [2.571, 5.163, 8.227], [4.986, 8.916, 5.998], [9.423, 9.734, 12.294], [1.726, 0.28, 9.453], [4.349, 0.498, 16.59], [0.806, 8.001, 5.506], [0.138, 6.085, 7.171], [6.625, 2.439, 6.375], [1.259, 6.781, 15.085], [7.41, 1.224, 10.903], [8.525, 6.564, 12.543], [9.223, 2.947, 11.474], [8.647, 5.779, 9.921], [1.95, 7.901, 14.146], [2.778, 10.134, 8.391], [0.149, 8.922, 11.561], [1.266, 2.675, 8.282], [3.678, 4.028, 8.593], [6.469, 0.862, 6.896], [0.922, 8.62, 13.011], [4.083, 0.627, 11.424], [4.823, 2.03, 11.783], [7.447, 4.266, 8.156], [7.717, 10.283, 6.84], [4.834, 8.659, 7.604], [3.55, 8.438, 5.312], [6.664, 0.249, 9.83], [1.484, 5.181, 7.001], [7.299, 7.582, 7.59], [1.249, 2.921, 11.987], [7.672, 9.538, 9.351], [7.045, 2.946, 12.994], [5.354, 0.035, 5.971], [3.736, 10.266, 12.736], [2.321, 7.546, 5.934], [7.557, 7.552, 21.029], [4.912, 7.927, 20.728], [3.635, 4.339, 24.637], [6.08, 7.833, 24.685], [5.668, 9.362, 18.85], [6.4, 6.081, 22.873], [7.517, 0.833, 23.153], [6.898, 4.561, 17.452], [3.679, 6.078, 22.677], [8.335, 2.42, 19.3], [0.601, 7.248, 17.613], [8.934, 9.581, 22.676], [7.518, 4.332, 23.159], [8.888, 7.834, 24.634], [3.634, 0.834, 24.628], [2.268, 7.83, 23.154], [6.075, 0.829, 24.678], [3.384, 0.417, 14.732], [2.948, 9.532, 19.095], [1.166, 4.328, 16.83], [9.766, 0.976, 18.452], [6.261, 5.373, 14.701], [8.882, 0.835, 24.629], [5.29, 1.069, 14.277], [1.493, 8.195, 19.287], [10.182, 6.081, 24.262], [0.144, 9.641, 18.502], [2.269, 4.332, 23.159], [4.933, 9.579, 24.256], [6.399, 2.583, 22.87], [1.154, 9.582, 22.875], [3.957, 2.426, 17.252], [10.42, 7.736, 20.572], [6.079, 4.328, 24.688], [5.543, 5.764, 19.516], [8.927, 2.586, 22.677], [4.931, 6.08, 24.264], [2.265, 0.833, 23.157], [3.678, 2.589, 22.678], [6.654, 3.732, 19.295], [7.52, 7.831, 23.158], [3.508, 2.418, 20.584], [1.15, 6.081, 22.868], [10.254, 4.93, 20.204], [10.162, 9.32, 15.626], [5.84, 2.099, 18.082], [9.573, 3.152, 20.721], [8.886, 4.339, 24.634], [3.682, 9.579, 22.672], [1.148, 2.582, 22.867], [8.439, 7.06, 18.763], [8.644, 0.804, 14.326], [3.89, 4.538, 17.444], [2.466, 7.725, 21.046], [9.464, 8.393, 17.289], [5.86, 7.751, 14.335], [10.181, 9.581, 24.264], [3.729, 6.064, 20.512], [0.83, 7.829, 24.684], [0.824, 0.833, 24.686], [4.93, 2.582, 24.263], [2.579, 0.639, 21.143], [0.829, 4.329, 24.685], [7.816, 4.433, 20.92], [3.638, 7.832, 24.627], [2.212, 5.989, 16.804], [10.18, 2.582, 24.261], [6.388, 7.532, 19.321], [2.658, 4.361, 21.022], [6.192, 0.156, 17.518], [6.404, 9.58, 22.865], [8.928, 6.083, 22.676], [10.276, 2.042, 16.868], [5.903, 7.087, 17.039], [5.027, 3.315, 15.532], [6.551, 9.51, 15.923], [5.005, 0.785, 20.551], [4.352, 4.517, 13.125], [10.066, 10.31, 14.074], [5.146, 3.464, 20.417], [8.995, 5.26, 14.55], [5.445, 5.099, 16.395], [6.726, 9.779, 13.043], [0.148, 1.678, 20.059], [4.704, 6.305, 13.578], [3.078, 7.211, 13.226], [4.028, 9.737, 20.602], [2.279, 1.908, 16.085], [5.186, 2.822, 13.553], [9.151, 6.474, 20.54], [2.805, 2.309, 18.774], [8.19, 7.481, 15.888], [2.766, 6.61, 18.733], [2.558, 9.128, 15.008], [3.853, 6.123, 15.493], [8.234, 10.219, 17.871], [5.117, 6.653, 11.736]]}, "structure_after_r2SCAN": {"cell_angstrom": [10.5, 10.5, 30.0], "elements": "Si Si O O Si O O Si O Si Si Si O O O O Si Si O O O O Si O O O O O Si O Si O O O O O Si O Si O Si O O O O O O O O O Si O Si Si Si Si O Si O O O O O Si Si O O O O O O Si O O O O O O Hf O O O O O Hf O O Hf O Hf O O Hf O O O Hf Hf O Hf Hf O O Hf O O O O Hf Hf O Hf Hf Hf O O O O Hf O O O O O O O Hf O Hf Hf O O Hf O O O O Hf Hf Hf O Hf O O O O O O O O Ta O Ba Ta Ba O Ta O Ta O Ta Ta O O O O O O O", "tags": "1001111011100101110100101010010110101001110001111110100011100001001110101122122121122222211111211212222112122221212111122211111121222121212111221111111111111111111111111", "positions_angstrom": [[0.902, 2.697, 16.104], [10.06, 7.42, 6.41], [2.42, 7.739, 7.549], [3.798, 7.651, 9.683], [6.539, 7.756, 15.737], [0.535, 3.456, 9.521], [6.093, 6.156, 9.414], [6.4, 3.985, 6.956], [5.24, 10.176, 10.514], [1.514, 2.291, 13.411], [7.568, 2.668, 11.448], [7.18, 6.887, 6.104], [9.618, 8.591, 7.462], [3.088, 2.184, 13.672], [2.889, 2.609, 8.473], [0.802, 9.731, 10.332], [0.09, 3.564, 11.063], [7.222, 5.012, 9.564], [6.654, 5.325, 6.014], [0.021, 5.065, 11.643], [2.307, 5.9, 5.753], [6.117, 7.909, 5.373], [4.672, 6.33, 10.189], [0.992, 3.598, 6.947], [4.089, 4.772, 10.008], [8.722, 7.001, 5.544], [10.241, 7.484, 10.716], [6.251, 1.048, 8.52], [8.091, 9.01, 7.827], [0.587, 3.083, 14.501], [3.432, 8.661, 8.399], [2.704, 0.881, 10.539], [1.132, 0.709, 13.711], [0.709, 1.144, 8.394], [6.829, 3.81, 10.587], [4.889, 4.062, 7.526], [9.394, 6.222, 11.292], [2.571, 5.163, 8.227], [4.986, 8.916, 5.998], [9.398, 9.624, 12.207], [1.692, 0.241, 9.438], [4.299, 0.326, 16.507], [0.806, 8.001, 5.506], [0.138, 6.085, 7.171], [6.625, 2.439, 6.375], [1.175, 6.622, 14.988], [7.358, 1.133, 10.913], [8.54, 6.55, 12.575], [9.167, 2.864, 11.375], [8.618, 5.661, 9.988], [1.892, 7.733, 14.055], [2.778, 10.134, 8.391], [0.128, 8.813, 11.487], [1.266, 2.675, 8.282], [3.678, 4.028, 8.593], [6.469, 0.862, 6.896], [0.889, 8.498, 12.936], [4.053, 0.528, 11.381], [4.805, 1.917, 11.737], [7.447, 4.266, 8.156], [7.717, 10.283, 6.84], [4.834, 8.659, 7.604], [3.55, 8.438, 5.312], [6.623, 0.197, 9.81], [1.484, 5.181, 7.001], [7.299, 7.582, 7.59], [1.183, 2.77, 11.938], [7.658, 9.51, 9.342], [7.019, 2.858, 12.97], [5.354, 0.035, 5.971], [3.723, 10.121, 12.664], [2.321, 7.546, 5.934], [7.456, 7.332, 20.941], [4.802, 7.706, 20.642], [3.524, 4.108, 24.542], [5.97, 7.602, 24.59], [5.596, 9.184, 18.798], [6.289, 5.85, 22.778], [7.406, 0.602, 23.058], [6.827, 4.394, 17.386], [3.568, 5.847, 22.582], [8.251, 2.196, 19.229], [0.516, 7.074, 17.51], [8.823, 9.35, 22.581], [7.407, 4.102, 23.064], [8.777, 7.603, 24.539], [3.523, 0.603, 24.533], [2.158, 7.6, 23.06], [5.965, 0.598, 24.583], [3.346, 0.249, 14.659], [2.88, 9.306, 18.992], [1.063, 4.167, 16.739], [9.694, 0.789, 18.382], [6.21, 5.254, 14.662], [8.771, 0.604, 24.534], [5.265, 0.92, 14.202], [1.406, 8.0, 19.198], [10.071, 5.85, 24.167], [0.071, 9.459, 18.43], [2.158, 4.102, 23.064], [4.823, 9.348, 24.162], [6.288, 2.352, 22.776], [1.043, 9.351, 22.78], [3.903, 2.257, 17.169], [10.323, 7.518, 20.482], [5.968, 4.097, 24.594], [5.436, 5.563, 19.405], [8.817, 2.356, 22.582], [4.82, 5.849, 24.17], [2.155, 0.602, 23.062], [3.568, 2.358, 22.583], [6.564, 3.529, 19.216], [7.409, 7.6, 23.063], [3.4, 2.212, 20.497], [1.039, 5.85, 22.773], [10.135, 4.714, 20.071], [10.065, 9.139, 15.535], [5.783, 1.916, 18.005], [9.482, 2.944, 20.637], [8.775, 4.108, 24.54], [3.571, 9.348, 22.577], [1.038, 2.351, 22.772], [8.343, 6.867, 18.675], [8.634, 0.69, 14.23], [3.793, 4.36, 17.326], [2.36, 7.498, 20.949], [9.378, 8.232, 17.217], [5.773, 7.619, 14.287], [10.07, 9.35, 24.169], [3.622, 5.846, 20.417], [0.72, 7.598, 24.59], [0.714, 0.602, 24.591], [4.82, 2.351, 24.168], [2.476, 0.413, 21.033], [0.718, 4.098, 24.59], [7.712, 4.211, 20.838], [3.527, 7.601, 24.532], [2.124, 5.823, 16.718], [10.069, 2.351, 24.166], [6.283, 7.338, 19.253], [2.545, 4.14, 20.926], [6.127, -0.027, 17.468], [6.294, 9.349, 22.77], [8.817, 5.852, 22.581], [10.231, 1.842, 16.793], [5.817, 6.942, 16.975], [5.0, 3.16, 15.473], [6.5, 9.361, 15.852], [4.917, 0.582, 20.485], [4.324, 4.386, 13.065], [10.037, 10.165, 14.001], [5.037, 3.265, 20.315], [8.976, 5.134, 14.545], [5.38, 4.961, 16.342], [6.69, 9.618, 12.993], [0.085, 1.501, 19.972], [4.633, 6.171, 13.528], [2.981, 7.008, 13.116], [3.94, 9.531, 20.514], [2.236, 1.765, 16.001], [5.157, 2.69, 13.521], [9.053, 6.26, 20.432], [2.741, 2.12, 18.675], [8.107, 7.315, 15.827], [2.678, 6.414, 18.638], [2.532, 8.948, 14.914], [3.785, 5.998, 15.428], [8.162, 10.027, 17.809], [5.124, 6.617, 11.722]]}, "run_times": ["melt and quench of 2 cells with the learned potential PET-MAD, 64 runs (169 atoms): 2,035 to 5,130 s each on 4 vCPUs (AMD EPYC, Intel Xeon).", "r²SCAN relaxation, 128 runs (169 atoms): 124 to 1,449 s each on 16 vCPUs (AMD EPYC, Intel Xeon).", "HSE06 single point, 4 runs (169 atoms): 440 to 736 s each on 16 vCPUs (AMD EPYC, Intel Xeon)."]}